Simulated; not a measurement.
{"formula": "Ta2V3Cu", "space_group": "P6_3/mmc", "property": "relaxed structure and formation energy", "method": {"name": "r²SCAN", "program": "dft", "known_error": "On alloys and other crystals with few anions or none in our tests, it missed measured formation enthalpies by 0.05 eV per atom and volumes by 1.5% on average. Its competing phases and elements may have used any of our builds. Put on one zero, their energies agreed within 0.13 meV per atom in nine of ten, but about one magnetic run in fifty ended in another state."}, "notes": ["A learned potential took the relaxation's first steps, and DFT finished it. No distortion of lower symmetry was looked for, except any that an order of spins or orbitals brings, so the crystal may be unstable against one.", "The values with spin–orbit coupling rest on a further run, with no atom moved. All the others leave it out.", "The hull is built from a list of measured and predicted phases of these elements, in the same method. Most of those were relaxed by a learned potential and then loosely by DFT, which in a few left the potential's cell as it was.", "In our tests the cohesive energies of 22 transition metals missed by 0.4 eV per atom on average, and a compound carries its elements' errors in proportion.", "The states at the Fermi level are averaged over about 0.1 eV.", "The formation energy is relative to bcc Ta, bcc V and fcc Cu.", "Our list of phases has no other structure of this formula, so none was compared.", "The relaxed crystal is itself among the listed phases, one from the Materials Project."], "values": {"formation_energy_eV_per_atom": -0.045, "energy_above_hull_meV_per_atom": 58, "cohesive_energy_eV_per_atom": 5.68, "band_gap_eV": 0.0, "states_at_fermi_level_per_eV_per_atom": 0.81, "unenhanced_sommerfeld_coefficient_mJ_per_K2_per_mol_of_atoms": 1.91, "density_g_per_cm3": 11.0, "volume_Å3_per_atom": 14.55, "magnetic_order": "none", "formation_energy_with_spin_orbit_eV_per_atom": -0.047, "band_gap_with_spin_orbit_eV": 0.0, "states_at_fermi_level_with_spin_orbit_per_eV_per_atom": 0.83, "dimensions_of_bonding": 3, "is_polar": false, "nearest_neighbours_Å": {"V–V": 2.36, "V–Cu": 2.55, "Ta–Cu": 2.88}, "neighbours": {"Ta": "3 Cu at 2.88 Å, 9 V (3 at 2.91 and 6 at 2.93 Å) and 4 Ta (3 at 3.00 and 1 at 3.19 Å)", "V": "4 V (2 at 2.36 and 2 at 2.56 Å), 2 Cu at 2.55 Å and 6 Ta (2 at 2.91 and 4 at 2.93 Å) [icosahedron]", "Cu": "6 V at 2.55 Å and 6 Ta at 2.88 Å [icosahedron]"}, "lowest_mixture_of_other_formulas": [{"formula": "TaV2", "space_group": "P6_3/mmc", "share_of_atoms": 0.75, "formation_energy_eV_per_atom": -0.136, "structure_is_by_analogy": true}, {"formula": "Cu", "share_of_atoms": 0.167}, {"formula": "Ta", "space_group": "P-42_1m", "share_of_atoms": 0.083, "formation_energy_eV_per_atom": -0.01, "lies_below_the_elements_reference": true, "structure_is_from": "the Materials Project"}], "energy_above_that_mixture_meV_per_atom": 58}, "structure": {"cell": {"a": 4.919, "c": 8.331}, "sites": [["Ta", "4f", "1/3", "2/3", 0.0586], ["V", "6h", 0.8263, 0.6526, 0.25], ["Cu", "2a", 0, 0, 0]], "relaxed_in": "r²SCAN", "before_relaxation": {"source": "a calculated one from the Materials Project", "space_group": "P6_3/mmc", "cell": {"a": 4.948, "c": 8.389}, "sites": [["Ta", "4f", "1/3", "2/3", 0.059], ["V", "6h", 0.8261, 0.6522, 0.25], ["Cu", "2a", 0, 0, 0]]}}, "notes_on_the_results": {"notes": ["The TaV₂ in the mixture lies 15 meV per atom below a measured form, which is in space group Fd-3m (COD 1527465).", "No lower state came from starting with parallel or opposed spins."]}, "run_times": {"relaxation_and_ground_state": ["The learned potential PET-OMat, first guess at the structure, which DFT may not use (12 atoms): 9 s on 4 vCPUs (Intel Xeon).", "r²SCAN single point, 8 runs (12 atoms): from 7 s (245 k-points, light settings) to 28 s (75 k-points, spin-polarised) on 4 vCPUs, summing to 2.2 min.", "r²SCAN single point, 4 runs (spin-polarised, light settings): from 8 s (12 atoms, 245 k-points) to 19 s (24 atoms, 120 k-points) on 16 vCPUs (AMD EPYC), summing to 54 s.", "r²SCAN relaxation (12 atoms, 320 k-points, 6 steps): 11 s on 16 vCPUs (AMD EPYC).", "r²SCAN single point with band energies (12 atoms, 320 k-points, bands at 128 k-points): 13 s on 16 vCPUs (Intel Xeon).", "r²SCAN single point with density of states (12 atoms, 144 k-points, 1,152-point k-mesh for the density of states): 14 s on 4 vCPUs (AMD EPYC).", "r²SCAN+SOC single point with density of states (12 atoms, 144 k-points, 1,152-point k-mesh for the density of states): 18 s on 16 vCPUs (AMD EPYC).", "Together these used 36 vCPU-minutes."]}}